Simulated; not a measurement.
{"formula": "Al4C3", "space_group": "R-3m", "property": "phonon spectrum", "method": {"name": "harmonic phonons by finite displacements in r²SCAN", "program": "The DFT code for the forces and phonopy 4.13 for the interpolation, with our own scripts for the force constants and sums", "known_error": "In our tests of r²SCAN on insulators without moments, the highest optical frequency at Γ, without any longitudinal shift, was typically 1.3% from the measured one (91 crystals) and the entropy at 298 K 1.2% (62), with nine in ten within about 6 and 4%, but one soft polar mode was 30% too low."}, "notes": ["The force constants are from frozen waves at 8 distinct wavevectors, on a superlattice that is at least 13 Å across.", "The LO–TO splitting is from Born charges and ε∞ found by perturbation theory with r²SCAN.", "The sums over the modes are given whether or not the crystal survives to each temperature, and leave out anharmonicity and thermal expansion.", "An instability between the calculated wavevectors could be missed, as could a weak one to a uniform strain.", "The Debye temperature is that of a Debye spectrum with the same mean frequency, and can lie far from the usual one, which rests on the sound waves.", "The dispersion's lines are in the reciprocal axes of the conventional cell, and run from Γ up to the wave that doubles the primitive cell. A point with * is interpolated, which is least sure for the lowest branches, and can make a real mode imaginary. At ζ = 0 the longitudinal modes have their shift for that direction.", "Wavevectors q are in the reciprocal axes of the conventional cell.", "The remaining notes are on the crystal's structure and ground state.", "The gap in r²SCAN is typically 20 to 30% too narrow, by our tests."], "values": {"has_imaginary_modes": false, "highest_frequency_cm-1": 884, "optical_frequencies_at_gamma_cm-1": [179, 179, 259, 259, 297, 297, 339, 355, 428, 428, 501, 569, 731, 731, 733, 739, 739, 883], "frequencies_at_zone_boundary_cm-1": {"q = (0, 0, 3/2)": [110, 110, 125, 125, 216, 224, 281, 281, 285, 285, 387, 428, 428, 534, 615, 730, 730, 740, 740, 873, 884], "q = (0, 1/2, 1)": [178, 235, 237, 258, 279, 290, 324, 367, 376, 459, 473, 475, 508, 574, 628, 727, 730, 736, 738, 785, 796], "q = (1/2, 0, 1/2)": [203, 218, 221, 262, 287, 294, 352, 364, 367, 432, 459, 460, 544, 571, 613, 728, 729, 738, 748, 780, 795]}, "dispersion_cm-1": {"(ζ, 0, 0)": {"ζ = 0": [0, 0, 0, 179, 184, 259, 259, 297, 297, 339, 355, 428, 501, 532, 569, 731, 731, 733, 739, 869, 883], "ζ = 3/8*": [175, 213, 235, 258, 271, 286, 329, 359, 395, 398, 459, 469, 493, 559, 616, 708, 729, 737, 775, 788, 826], "ζ = 3/4": [175, 179, 184, 225, 245, 287, 325, 334, 364, 386, 395, 451, 476, 534, 583, 718, 731, 737, 785, 824, 860], "ζ = 9/8*": [104, 127, 179, 180, 207, 274, 283, 291, 305, 334, 380, 435, 483, 520, 570, 731, 731, 739, 769, 857, 874], "ζ = 3/2": [178, 235, 237, 258, 279, 290, 324, 367, 376, 459, 473, 475, 508, 574, 628, 727, 730, 736, 738, 785, 796]}, "(ζ, ζ, 0)": {"ζ = 0": [0, 0, 0, 179, 184, 259, 259, 297, 297, 339, 355, 428, 501, 532, 569, 731, 731, 733, 739, 869, 883], "ζ = 1/6*": [163, 212, 231, 237, 266, 282, 314, 341, 365, 404, 439, 447, 476, 538, 605, 696, 738, 740, 787, 809, 851], "ζ = 1/4": [200, 234, 239, 285, 286, 302, 360, 372, 392, 423, 459, 492, 524, 554, 601, 693, 735, 750, 776, 781, 808], "ζ = 1/3*": [217, 231, 239, 271, 303, 327, 360, 372, 414, 452, 453, 521, 522, 585, 587, 701, 704, 769, 769, 776, 795], "ζ = 1/2": [178, 235, 237, 258, 279, 290, 324, 367, 376, 459, 473, 475, 508, 574, 628, 727, 730, 736, 738, 785, 796]}, "(0, 0, ζ)": {"ζ = 0": [0, 0, 0, 179, 179, 259, 259, 297, 297, 355, 381, 428, 428, 501, 622, 731, 731, 739, 739, 874, 883], "ζ = 3/8*": [31, 31, 58, 174, 174, 262, 262, 296, 296, 341, 383, 428, 428, 507, 621, 731, 731, 739, 739, 874, 883], "ζ = 3/4*": [62, 62, 114, 161, 161, 268, 268, 293, 293, 309, 386, 428, 428, 519, 619, 731, 731, 740, 740, 873, 884], "ζ = 9/8*": [90, 90, 142, 142, 169, 267, 276, 276, 289, 289, 387, 428, 428, 530, 616, 730, 730, 740, 740, 873, 884], "ζ = 3/2": [110, 110, 125, 125, 216, 224, 281, 281, 285, 285, 387, 428, 428, 534, 615, 730, 730, 740, 740, 873, 884]}}, "density_of_states": {"bin_width_cm-1": 50, "percent_of_modes": [0, 0, 1, 5, 11, 11, 7, 10, 6, 9, 6, 3, 3, 1, 12, 9, 4, 2]}, "mean_frequency_cm-1": 476, "mean_frequency_by_element_cm-1": {"Al": 366, "C": 623}, "debye_temperature_of_the_mean_frequency_K": 913, "widest_gap_cm-1": 65, "branch_groups": [{"branches": 15, "range_cm-1": [0, 628], "kinetic_energy_percent": {"Al": 73, "C": 27}}, {"branches": 6, "range_cm-1": [693, 884], "kinetic_energy_percent": {"C": 82, "Al": 18}}], "zero_point_energy_meV_per_atom": 88.5, "vibrational_free_energy_meV_per_atom": {"50 K": 89, "100 K": 88, "200 K": 84, "298 K": 74, "600 K": 13, "1000 K": -121}, "vibrational_entropy_J_per_K_mol_atoms": {"50 K": 0.2, "100 K": 1.6, "200 K": 6.8, "298 K": 12.3, "600 K": 26.0, "1000 K": 37.8}, "isochoric_heat_capacity_J_per_K_mol_atoms": {"50 K": 0.6, "100 K": 4.1, "200 K": 11.5, "298 K": 16.3, "600 K": 22.1, "1000 K": 23.8}, "isochoric_specific_heat_at_298_K_J_per_g_K": 0.793, "mean_on_site_force_constant_N_per_m": {"Al": 257, "C": 298}, "rms_displacement_along_one_axis_at_298_K_Å": {"Al": 0.063, "C": 0.062}, "rms_displacement_along_one_axis_at_0_K_Å": {"Al": 0.045, "C": 0.051}, "rms_displacement_by_axis_at_298_K_Å": {"Al": {"c": 0.061, "perpendicular to c": 0.065}, "C": {"c": 0.062, "perpendicular to c": 0.062}}}, "measured": ["The measured heat capacity is 16.68 J/(K·mol of atoms), at 298 K, by adiabatic calorimetry (PMC6716006).", "The measured standard entropy is 12.71 J/(K·mol of atoms), at 298 K, by adiabatic calorimetry (PMC6716006).", "The measured highest Raman-active phonon that isn't an LO mode is 864 cm⁻¹, the highest of six Raman-active modes, at room temperature, by Raman spectroscopy, on a powder (Kennedy et al., Green Chemistry, 2015).", "A measured heat capacity is at constant pressure, and so tends to lie above one at constant volume. It also includes any share of the spins and of the conduction electrons.", "A measured entropy includes any share of the spins and of the conduction electrons, and what expansion adds, which a value at a fixed volume leaves out.", "A measured frequency includes anharmonicity, which a harmonic one leaves out, and a mode that the measurement doesn't see can lie higher.", "Measured: heat capacity 116.1 J/(mol K) (298.15 K).", "Measured: heat capacity 116.8 J/(mol K), or 16.68 J/(K·mol of atoms) (powder, 298.15 K, adiabatic calorimetry).", "Measured: highest zone-centre phonon 864.4 cm⁻¹ (powder, Raman).", "Measured: standard entropy 89 J/(mol K), or 12.7 J/(K·mol of atoms) (trigonal, 298.15 K).", "Measured: standard entropy 89 J/(mol K) (trigonal, 298.15 K).", "Measured: standard entropy 21.26 cal/(mol K) (298 K)."], "structure": {"cell": {"a": 3.337, "c": 24.948}, "sites": [["Al", "6c", 0, 0, 0.1301], ["Al", "6c", 0, 0, 0.2935], ["C", "3a", 0, 0, 0], ["C", "6c", 0, 0, 0.2168]], "relaxed_in": "r²SCAN", "starting_structure": "a measured one from the Crystallography Open Database"}, "ground_state": {"method": "r²SCAN", "program": "dft", "energy_above_hull_meV_per_atom": 0, "magnetic_order": "none"}, "notes_on_the_results": {"notes": ["The optical frequencies at Γ are without the shift of the longitudinal modes, which takes none above the highest.", "The zone's boundary is listed only where a wave doubles the cell. The softest mode there has 72% of its kinetic energy on Al and 28% on C, and moves the atoms mostly perpendicular to c."]}, "run_times": {"this_property": ["r²SCAN single point, 9 runs (7 atoms, 512 k-points): 11 to 26 s each on 4 vCPUs (AMD EPYC), summing to 3.3 min.", "r²SCAN single point, 46 runs: from 7 s (14 atoms, 256 k-points) to 22 s (28 atoms, 128 k-points) on 16 vCPUs (AMD EPYC), summing to 10 min.", "r²SCAN DFPT permittivity and Born charges with their ground state (7 atoms, 256 k-points, further k-points of its own for the field's response): 10 s on 4 vCPUs (AMD EPYC 9R45).", "phonopy, phonon spectrum and thermal properties from given force constants (7 atoms): 3 s on 4 vCPUs (AMD EPYC).", "phonopy, phonon density of states from given force constants (7 atoms): 3 s on 4 vCPUs (AMD EPYC).", "phonopy, phonon dispersion from given force constants (7 atoms): 1 s on 4 vCPUs (AMD EPYC).", "Together these used 2.9 vCPU-hours."]}}